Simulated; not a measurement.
{"formula": "Zr4RhSi", "space_group": "I422", "property": "plasma frequency and Fermi velocity", "method": {"name": "r²SCAN", "program": "The DFT code and BoltzTraP2 26.3.1", "known_error": "In our tests on 28 metals, its plasma frequencies missed the measured ones by 13% in the median and were mostly too high, most of all in the magnets Fe and FeSn, at 1.7 and 2.6 times the measured."}, "notes": ["BoltzTraP2 interpolated the bands from 1063 irreducible k-points. The sums over the Fermi surface are at 300 K, without spin–orbit coupling. The plasma frequency is Drude's, unscreened. All electrons are taken to have one mean free path λ, which isn't calculated. Correlations that make electrons heavier are left out."], "structure": {"cell": {"a": 6.587, "c": 5.388}, "sites": [["Zr", "8j", 0.1604, 0.6604, 0.25], ["Rh", "2a", 0, 0, 0], ["Si", "2b", 0, 0, 0.5]], "relaxed_in": "r²SCAN", "starting_structure": "a calculated one from the Alexandria database"}, "values": {"plasma_frequency_eV": 2.62, "rms_fermi_velocity_1e5_m_per_s": 2.68, "resistivity_times_mean_free_path_1e-16_ohm_m2": 21.2, "lowest_plasma_frequency_eV": 1.79, "highest_plasma_frequency_eV": 3.76, "resistivity_times_mean_free_path_along_best_axis_1e-16_ohm_m2": 11.4, "resistivity_times_mean_free_path_along_worst_axis_1e-16_ohm_m2": 37.3}, "ground_state": {"method": "r²SCAN", "program": "dft", "energy_above_hull_meV_per_atom": 28, "magnetic_order": "none"}, "notes_on_the_results": {"notes": ["The plasma frequency is 1.79 eV in the ab plane and 3.76 along c, with a root mean square of 2.62. On their own k-mesh, these sums have 0.71 states per eV and atom at the Fermi level.", "The resistivity times λ is 37.3 × 10⁻¹⁶ Ω m² in the ab plane and 11.4 along c, with a harmonic mean of 21.2."]}, "run_times": {"this_property": ["r²SCAN single point with band energies, 2 runs (6 atoms, 360 k-points): 11 s (bands at 75 k-points) and 16 s (bands at 163 k-points) on 4 vCPUs (AMD EPYC).", "r²SCAN single point with band energies, 5 runs (6 atoms, 360 k-points): from 11 s (bands at 320 k-points) to 18 s (bands at 1,063 k-points) on 16 vCPUs (AMD EPYC), summing to 69 s.", "BoltzTraP2, band interpolation and Boltzmann transport, 4 runs (6 atoms, 5 bands): from 4 s (75 irreducible k-points) to 8 s (1,063 irreducible k-points) on 4 vCPUs (Intel Xeon), summing to 21 s.", "Together these used 22 vCPU-minutes."]}}